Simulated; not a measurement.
{"formula": "AgCu(SO4)2", "space_group": "C2/m", "property": "phonon spectrum", "method": {"name": "harmonic phonons by finite displacements in r²SCAN", "program": "Our DFT code for the forces and phonopy 4.13 for the interpolation, with our own scripts for the force constants and sums", "known_error": "In our tests of r²SCAN, 11 of 136 crystals with a measured structure had an imaginary mode, and in 7 crystals whose lowest mode was at 20i to 73i cm⁻¹, VASP's lay within 9 cm⁻¹ of it."}, "notes": ["The electrons are smeared by 0.15 eV, which weakens any anomaly that comes from the Fermi surface.", "The zone's boundary is listed only where a wave doubles the cell.", "r²SCAN can invent an imaginary mode in a magnetic metal: in our test it gave a stable ferromagnet (hcp Co) a large one, in two programs.", "The k-points can move a metal's low modes far: in our tests a denser mesh raised one by half in one metal, and made a large imaginary one real in another.", "The spectrum is that of this magnetic state, and weak moments that the real metal lacks could hide an instability.", "A negative frequency is an imaginary one.", "Wavevectors q are in the reciprocal axes of the conventional cell.", "The remaining notes are on the crystal's structure and ground state.", "r²SCAN binds monovalent Cu in oxides too weakly against divalent Cu and the metal, by about 0.1 eV for each Cu atom in our test against measurement. So it makes Cu₂O unstable against CuO and Cu, though the real one is stable.", "Without a U, r²SCAN can turn an insulating oxide or halide with moments into a metal.", "r²SCAN can give a metal moments that are too large, or that the real one lacks, and can choose the wrong order."], "caution": "Some of these results are doubtful; see the notes after them.", "structure": {"cell": {"a": 7.898, "b": 5.243, "c": 6.982, "beta": 89.49}, "sites": [["Ag", "2a", 0, 0, 0], ["Cu", "2c", 0, 0, 0.5], ["S", "4i", 0.3543, 0, 0.2763], ["O", "4i", 0.2399, 0, 0.4437], ["O", "4i", 0.27, 0, 0.0908], ["O", "8j", 0.0354, 0.2682, 0.7136]], "relaxed_in": "r²SCAN", "starting_structure": "a calculated one, made by putting other elements into a structure from the Materials Project or the Crystallography Open Database and relaxing it with the learned potential PET-OMat"}, "values": {"has_imaginary_modes": null, "highest_frequency_cm-1": 1158, "optical_frequencies_at_gamma_cm-1": [70, 70, 114, 116, 130, 146, 159, 163, 187, 212, 223, 229, 255, 286, 353, 421, 425, 451, 456, 544, 545, 572, 574, 637, 639, 947, 968, 969, 972, 1056, 1064, 1119, 1153], "frequencies_at_zone_boundary_cm-1": {"q = (1, 0, 0)": [18, 55, 59, 95, 105, 112, 134, 168, 168, 176, 177, 183, 188, 213, 249, 249, 259, 328, 409, 423, 448, 482, 534, 546, 575, 577, 642, 651, 948, 952, 976, 978, 1055, 1085, 1128, 1143], "q = (0, 0, 1/2)": [32, 36, 52, 75, 86, 96, 107, 112, 131, 157, 179, 212, 216, 232, 237, 237, 307, 345, 435, 436, 439, 444, 543, 546, 572, 574, 636, 642, 954, 961, 968, 972, 1060, 1063, 1124, 1155], "q = (1, 0, 1/2)": [44, 86, 88, 96, 111, 119, 133, 149, 164, 171, 183, 184, 186, 227, 229, 253, 263, 319, 426, 432, 441, 468, 535, 545, 573, 579, 640, 654, 960, 961, 965, 970, 1062, 1085, 1124, 1152], "q = (1/2, 1/2, 0)": [49, 63, 69, 84, 123, 132, 137, 154, 154, 181, 184, 193, 220, 225, 250, 253, 257, 340, 419, 439, 455, 462, 550, 550, 564, 578, 626, 653, 940, 946, 963, 996, 1057, 1063, 1132, 1138], "q = (1/2, 1/2, 1/2)": [66, 69, 86, 96, 110, 124, 142, 157, 176, 179, 189, 204, 213, 219, 235, 249, 264, 327, 429, 430, 458, 458, 548, 550, 565, 576, 636, 646, 944, 951, 959, 986, 1055, 1073, 1117, 1148]}, "dispersion_cm-1": {"(ζ, 0, 0)": {"ζ = 0": [0, 0, 0, 70, 70, 114, 116, 130, 146, 159, 163, 187, 212, 223, 229, 255, 286, 353, 421, 425, 451, 456, 544, 545, 572, 574, 637, 639, 947, 968, 969, 972, 1056, 1064, 1119, 1153], "ζ = 1/2*": [25, 40, 58, 78, 80, 123, 126, 141, 152, 162, 181, 184, 207, 217, 237, 245, 292, 330, 415, 430, 440, 470, 540, 545, 567, 582, 631, 653, 950, 960, 971, 972, 1060, 1070, 1123, 1149], "ζ = 1": [18, 55, 59, 95, 105, 112, 134, 168, 168, 176, 177, 183, 188, 213, 249, 249, 259, 328, 409, 423, 448, 482, 534, 546, 575, 577, 642, 651, 948, 952, 976, 978, 1055, 1085, 1128, 1143]}, "(0, ζ, 0)": {"ζ = 0": [0, 0, 0, 70, 70, 114, 116, 130, 146, 159, 163, 187, 212, 223, 229, 255, 286, 353, 421, 425, 451, 456, 544, 545, 572, 574, 637, 639, 947, 968, 969, 972, 1056, 1064, 1119, 1153], "ζ = 5/12*": [-50, 66, 68, 88, 123, 126, 139, 147, 163, 178, 179, 206, 216, 227, 228, 258, 286, 322, 420, 439, 453, 461, 547, 548, 572, 573, 639, 640, 944, 947, 963, 992, 1056, 1066, 1125, 1142], "ζ = 1/2": [30, 64, 77, 97, 126, 130, 149, 154, 163, 178, 186, 201, 211, 225, 232, 258, 278, 317, 419, 439, 457, 462, 548, 550, 570, 574, 638, 643, 939, 949, 962, 995, 1063, 1064, 1132, 1135], "ζ = 1": [18, 55, 59, 95, 105, 112, 134, 168, 168, 176, 177, 183, 188, 213, 249, 249, 259, 328, 409, 423, 448, 482, 534, 546, 575, 577, 642, 651, 948, 952, 976, 978, 1055, 1085, 1128, 1143]}, "(0, 0, ζ)": {"ζ = 0": [0, 0, 0, 70, 70, 114, 116, 130, 146, 159, 163, 187, 212, 223, 229, 255, 286, 353, 421, 425, 451, 456, 544, 545, 572, 574, 637, 639, 947, 968, 969, 972, 1056, 1064, 1119, 1153], "ζ = 1/6": [-11, 21, 36, 55, 88, 103, 113, 129, 149, 150, 174, 185, 220, 227, 229, 249, 292, 351, 423, 427, 449, 454, 544, 545, 572, 574, 636, 640, 948, 968, 968, 972, 1058, 1064, 1121, 1154], "ζ = 1/4*": [5, 31, 50, 53, 95, 97, 108, 123, 143, 152, 183, 183, 226, 228, 231, 244, 297, 349, 426, 428, 447, 452, 543, 545, 572, 574, 636, 641, 949, 966, 968, 972, 1058, 1064, 1121, 1154], "ζ = 1/2": [32, 36, 52, 75, 86, 96, 107, 112, 131, 157, 179, 212, 216, 232, 237, 237, 307, 345, 435, 436, 439, 444, 543, 546, 572, 574, 636, 642, 954, 961, 968, 972, 1060, 1063, 1124, 1155]}}, "density_of_states": {"bin_width_cm-1": 100, "percent_of_modes": [11, 22, 14, 3, 11, 11, 6, 0, 0, 11, 6, 6], "percent_imaginary": 0.2}, "mean_frequency_cm-1": null, "zero_point_energy_meV_per_atom": null, "vibrational_entropy_J_per_K_mol_atoms": null, "isochoric_heat_capacity_J_per_K_mol_atoms": null}, "measured": ["Measured on CuAg(SO4)2 (P21/c): highest zone-centre phonon 1196 cm⁻¹ (powder, Raman)."], "ground_state": {"method": "r²SCAN", "program": "our DFT code", "energy_above_hull_meV_per_atom": 11, "magnetic_order": "antiferromagnetic", "kind_of_order_is_decided_in_this_method": false}, "notes_on_the_results": {"notes": ["The force constants are from frozen waves at 6 distinct wavevectors, on a superlattice that is at least 9 Å across. The softest waves were calculated again with more k-points. One more wave was calculated, where the interpolation was imaginary. One further wave was calculated apart, and the interpolation doesn't use it.", "It isn't settled whether any mode is imaginary. The lowest calculated mode is 11i cm⁻¹ at q = (0, 0, 1/6). That mode's stiffness is within the calculation's noise of zero. It has 39% of its kinetic energy on O, 25% on Ag, 19% on Cu and 17% on S, and moves the atoms mostly along b.", "The sums over the modes don't count as values, since they need every mode to be real, which is in doubt. With every imaginary mode, which is 0.2% of all, taken as a real one of the same size, the sums over the zone give a mean frequency of 459 cm⁻¹, a zero-point energy of 85.5 meV per atom, and at 298 K an entropy of 19.6 and a heat capacity of 16.8 J/(K·mol of atoms). The lowest gap in the spectrum runs from 307 to 315 cm⁻¹.", "It's calculated as a metal, without LO–TO splitting, so if the real crystal has a gap, the top of each band of modes may be too low.", "The forces are those of its calculated antiferromagnetic order at 0 K.", "The dispersion's lines are in the reciprocal axes of the conventional cell, and run from Γ up to the wave that doubles the primitive cell. A point with * is interpolated, which is least sure for the lowest branches, and can make a real mode imaginary. On a superlattice under 10 Å across, a low mode with * can be off by half or more, as one was in our test of HfVGe. A mode with * that lies below the lowest calculated one may be the interpolation's own error. Here the interpolation may well make the lowest modes too soft.", "The remaining notes are on the crystal's structure and ground state.", "The magnetic order is undecided, since the lowest states are too close to rank with confidence.", "A non-collinear magnetic order, of which none was calculated, is likely to be lower."]}, "run_times": {"this_property": ["Our DFT code, r²SCAN single point, 160 runs (spin-polarised): from 28 s (24 atoms, 252 k-points) to 5.9 min (48 atoms, 288 k-points) on 16 vCPUs, summing to 6.3 h.", "Our DFT code, r²SCAN single point, 22 runs (144 atoms, spin-polarised): from 2.1 min to 5.3 min (both of those: 42 k-points) on 32 vCPUs (AMD EPYC), summing to 81 min.", "phonopy, phonon spectrum and thermal properties from given force constants (12 atoms): 2 s on 4 vCPUs (AMD EPYC).", "phonopy, phonon density of states from given force constants (12 atoms): 1 s on 4 vCPUs (Intel Xeon).", "phonopy, phonon dispersion from given force constants (12 atoms): 1 s on 4 vCPUs (Intel Xeon).", "Together these used 144 vCPU-hours."]}}